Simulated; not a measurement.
{"formula": "Y6Pd5Pt", "space_group": "Cmmm", "property": "optical response and colour of a metal", "method": {"name": "r²SCAN", "program": "dft", "known_error": "In our tests on 21 metals, its reflectance near 633 nm missed the measured one by 4 percentage points in the median, but by 19 to 28 in copper, TiN and AuAl₂, and in an earlier test by 38 in VN."}, "notes": ["The spectrum is that of independent particles, without local fields or spin–orbit coupling. The free electrons' damping isn't calculated, but taken as 0.1 eV. The transitions between bands are smeared by 0.1 eV, and their lifetimes, which would smooth peaks and dips, are left out.", "A reflectance is a flat surface's at normal incidence, and the colour is that of its mirror reflection in daylight. They and ε are means over polarisations. The film is free-standing and has that mean ε, and the sunlight is AM1.5G. The sphere is far smaller than the wavelength, and a value for a range is a mean over photon energy.", "The lowest plasmon is taken as the first energy at which ε₁ rises through zero with an ε₂ under 2, or under 5 if that zero is sharp. The strongest peak of energy loss can lie far higher. Over 8 eV ε₁ often grazes zero, so the plasmon can be many eV wide, and another zero could have counted. Its energy hasn't been tested against measurement."], "structure": {"cell": {"a": 4.942, "b": 14.835, "c": 6.992}, "sites": [["Y", "4k", 0, 0, 0.2528], ["Y", "8n", 0, 0.3345, 0.2509], ["Pd", "2b", 0.5, 0, 0], ["Pd", "4i", 0, 0.1654, 0], ["Pd", "4j", 0, 0.1698, 0.5], ["Pt", "2c", 0.5, 0, 0.5]], "relaxed_in": "r²SCAN", "starting_structure": "a calculated one from the Alexandria database"}, "values": {"unscreened_plasma_energy_of_free_electrons_eV": 5.91, "least_unscreened_plasma_energy_over_polarisations_eV": 5.71, "polarisation_of_plasmon_and_onset": "none, as they are those of the mean ε", "lowest_plasmon_eV": 11.18, "interband_onset_eV": null, "reflectance_percent": {"450 nm": 34, "550 nm": 47, "633 nm": 59, "650 nm": 60}, "permittivity_at_633_nm": {"ε1": -6.3, "ε2": 9.2}, "interband_ε2": {"0.5 eV": 14, "0.75 eV": 5.3, "1 eV": 4.9, "1.25 eV": 9.1, "1.5 eV": 12, "2 eV": 8.1, "3 eV": 5.2, "5 eV": 12}, "plasmonic_quality_−ε1/ε2_at_633_nm": 0.69, "colour_CIELAB": {"L*": 75, "a*": 5, "b*": 16, "C*": 17}, "sunlight_absorbed_by_an_opaque_piece_percent": 39, "daylight_through_a_10_nm_film_percent": 49, "width_of_hyperbolic_range_eV": 0.0, "absorption_of_a_small_sphere_in_water_um2_per_um3": {"400 to 700 nm": 33, "700 to 1350 nm": 8.2}, "mean_interband_ε2_from_800_to_2500_nm": 7.9}, "ground_state": {"method": "r²SCAN", "program": "dft", "energy_above_hull_meV_per_atom": 39, "magnetic_order": "none"}, "notes_on_the_results": {"notes": ["The free electrons' plasma energy is 5.91 eV (5.9 along a, 5.7 along b and 6.1 along c). The mean ε₁ first rises through zero at 2.77 eV, but with an ε₂ of 6.0 that is too damped to count as a plasmon. The lowest zero that is sharp, or has little loss, is the plasmon at 11.18 eV.", "Up to 8 eV, the mean ε₂ of the transitions between bands has local peaks of 12 at 1.6 eV and 12 at 5.0 eV. It is already over 1 at 0.3 eV, the lowest energy that is looked at, so no onset is given. A clear window, in which it stays under 1 just above the plasmon, is looked for only where the plasmon lies under 5 eV.", "Between 0.5 and 5 eV, a small sphere of it in water absorbs with its most prominent peak at 3.04 eV, where its cross-section for each volume is 40 μm² per μm³ and ε is 0.38 + 5.0i. The sphere's plasmon needs ε₁ near −3.5 and a small ε₂.", "From 5.28 eV to 5.37 eV, ε₁ is negative for one polarisation and positive for another. But to count as hyperbolic it has to be larger in size than ε₂ in both, and no such range is 0.05 eV wide. Within that stretch it comes nearest at 5.30 eV, where ε is 0.05 + 10i along a, −0.06 + 10i along b and 0.06 + 10i along c."]}, "run_times": {"this_property": ["r²SCAN single point with independent-particle optics (12 atoms, 216 k-points, 108-point k-mesh for the optics, 224 bands, k·p interpolation between the k-points): 3.3 min on 4 vCPUs (AMD EPYC)."]}}